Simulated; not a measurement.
{"formula": "Ba2Sr4Sb3O2", "space_group": "I4/mmm", "property": "magnetic ground state among collinear orders", "method": {"name": "r²SCAN+rVV10", "program": "dft", "known_error": "On metals with no moment on V to Ni or in an f shell in our tests, it told rightly whether a magnet has a net moment or is an antiferromagnet in 4 of 7, gave moments to 7 of 18 that have no magnetic order, and made weak magnets' moments several times too large. Its competing phases and elements may have used any of our builds. Put on one zero, their energies agreed within 0.13 meV per atom in nine of ten, but about one magnetic run in fifty ended in another state."}, "notes": ["The values leave out spin–orbit coupling."], "values": {"magnetic_order": "none", "kind_of_order_is_decided_in_this_method": true, "net_moment_μB_per_formula_unit": 0.0}, "structure": {"cell": {"a": 5.059, "c": 27.019}, "sites": [["Ba", "4e", 0, 0, 0.3073], ["Sr", "8g", 0, 0.5, 0.0817], ["Sb", "2a", 0, 0, 0], ["Sb", "4e", 0, 0, 0.1707], ["O", "4e", 0, 0, 0.4015]], "relaxed_in": "r²SCAN+rVV10", "starting_structure": "a calculated one from the Alexandria database"}, "ground_state": {"method": "r²SCAN+rVV10", "program": "dft", "energy_above_hull_meV_per_atom": 90}, "notes_on_the_results": {"notes": ["No lower state came from starting with parallel or opposed spins. The first, coarse run had moments, which died in the relaxation."]}}